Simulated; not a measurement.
{"formula": "LiCmSe2", "space_group": "I4_1/amd", "property": "magnetic ground state among collinear orders", "method": {"name": "r²SCAN", "program": "dft", "known_error": "On compounds of Ce, Yb and the actinides in our tests, it told rightly whether a magnet has a net moment or is an antiferromagnet in 29 of 41, and gave moments to 30 of 43 that have no magnetic order."}, "notes": ["The moments are spins alone, and a site's is that within a sphere whose radius is about 0.4 of its atom's shortest bond.", "The values with spin–orbit coupling rest on a further run, with no atom moved and the spins started along c. All the others leave it out.", "Nearly all the compounds of Cm from which the hull is built are copies of like elements' compounds, so a missing competing phase is likelier than usual.", "The gap in r²SCAN is typically 20 to 30% too narrow, by our tests.", "With spin–orbit coupling a gap in r²SCAN is usually too narrow, so it needn't be nearer the real one than the gap without."], "caution": "Some of these results are doubtful; see the notes after them.", "structure": {"origin_choice": 2, "cell": {"a": 5.785, "c": 11.763}, "sites": [["Li", "4a", 0, 0.75, 0.125], ["Cm", "4b", 0, 0.25, 0.375], ["Se", "8e", 0, 0.25, 0.1276]], "relaxed_in": "r²SCAN", "starting_structure": "a calculated one, made by putting other elements into a structure from the Materials Project or the Crystallography Open Database, with its cell estimated from like compounds, by learned potentials and a fit to DFT's volumes"}, "values": {"magnetic_order": "antiferromagnetic", "kind_of_order_is_decided_in_this_method": true, "net_moment_μB_per_formula_unit": 0.0, "site_moments_μB": {"Cm": [6.73, -6.73]}, "with_spin_orbit": {"sizes_of_spin_moments_μB": {"Cm": 6.57}}, "without_it_on_the_same_k_points": {"sizes_of_spin_moments_μB": {"Cm": 6.73}}, "list_of_orders": [{"order": "the ground state's order (spins opposed in 3/4 of the Cm–Cm pairs at 4.12 Å and half at 5.78 Å)", "energy_meV_per_magnetic_atom": -6.4}, {"order": "spins opposed in all of the Cm–Cm pairs at 4.12 Å and none at 5.78 Å", "energy_meV_per_magnetic_atom": -5.6}, {"order": "spins opposed in half of the Cm–Cm pairs at 4.12 Å and all at 5.78 Å", "energy_meV_per_magnetic_atom": -5.3}, {"order": "spins opposed in 1/4 of the Cm–Cm pairs at 4.12 Å and half at 5.78 Å", "energy_meV_per_magnetic_atom": -3.7}, {"order": "parallel spins", "energy_meV_per_magnetic_atom": 0}]}, "ground_state": {"method": "r²SCAN", "program": "dft", "energy_above_hull_meV_per_atom": 10}, "notes_on_the_results": {"notes": ["By their coarse meshes of k-points, the list's energies can be several meV off.", "The crystal lies 10 meV per atom above another structure of this formula, one built by analogy with a form of LiPuSe₂, in space group R-3m.", "Spins are opposed in 3/4 of the Cm–Cm pairs at 4.12 Å and in half at 5.78 Å. The spins form (101) layers 1.3 to 3.9 Å apart, two up and two down. The pairs that Se bridges at over 140° are Cm–Se–Cm at 5.78 Å (179°), half opposed.", "This is the lowest state found from six collinear starts. The list's distances and energies, per Cm, are from rougher runs with fewer k-points, on the structure relaxed from parallel spins. With the full k-points, and relaxed only where that promised a gain, this state lies 5.3 meV per Cm below parallel spins. Relaxing this order promised next to no gain, so its structure is the one to which the parallel start relaxed. The list leaves out further states, from −3.1 up."]}}